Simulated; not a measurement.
{"formula": "BiRuSe", "space_group": "P2_1/c", "property": "point defect", "of": {"defect": "I on Se's site"}, "method": {"name": "DD-RSH-CAM supercell at one k-point, with the atoms held where r²SCAN left them after a search in PBEsol, and corrected for its size", "program": "VASP 6.6.1, with our DFT code for the band gap and the permittivities, and pydefect 0.10.1 for the correction", "known_error": "Seventeen donors' levels were 0.19 eV from measured ones on average, but the six deeper than 0.1 eV were 0.4 off and the worst 1.7."}, "notes": ["Charges from +1 to −1 were calculated, in a supercell of 48 atoms whose images lie 9.7 Å apart. There, at one mean-value k-point, away from Γ, VASP relaxed ten defect structures with PBEsol, and then, with r²SCAN, the best at each charge that the defect held. A relaxation stops, often at its first step in the second functional, once it is predicted to gain under 4 meV more in the first or 8 meV in the second, and that gain is counted. One that runs out of steps may have up to 50 meV left. The size correction (after Kumagai and Oba) uses a static permittivity of 35 to 39 by axis.", "Only the nearest neighbours are listed, so longer bonds may be left out.", "A shallow level's depth isn't the hybrid's own, since the model takes its mass and permittivity from the study in r²SCAN.", "The remaining notes are on the crystal's structure and ground state.", "Without spin–orbit coupling, the gap in r²SCAN of a compound of Pb, Bi or Po can be far wider than the real one, as it is in PbTe and Bi₂Te₃."], "caution": "Some of these results are doubtful; see the notes after them.", "structure": {"cell": {"a": 6.55, "b": 6.444, "c": 6.568, "beta": 113.34}, "sites": [["Bi", "4e", 0.145, 0.1375, 0.3749], ["Ru", "4e", 0.2966, 0.5123, 0.3024], ["Se", "4e", 0.3524, 0.6356, 0.6761]], "relaxed_in": "r²SCAN", "starting_structure": "a calculated one, made by putting other elements into a structure from the Materials Project or the Crystallography Open Database and relaxing it with the learned potential PET-OMat"}, "values": {"host_band_gap_eV": 0.83, "stable_charges": [1, 0], "further_charges_may_be_stable": true, "transition_levels": [{"charges": "+1/0", "above_valence_band_eV": 0.83, "below_conduction_band_eV": 0.0, "kind": "shallow donor"}]}, "ground_state": {"method": "r²SCAN", "program": "our DFT code", "energy_above_hull_meV_per_atom": 0, "magnetic_order": "none"}, "notes_on_the_results": {"notes": ["VASP then ran DD-RSH-CAM on two of the defect's structures and on the perfect cell, with the atoms held. Those are the states that were stable in r²SCAN or might become so, and the hybrid hasn't tested any other charge. The valence-band top is the perfect cell's highest level, moved by r²SCAN's step from its k-point to the true top, and the gap of 0.8 eV is DD-RSH-CAM's by our DFT code. These values leave out spin–orbit coupling, which narrows the ground state's gap by 0.05 eV. DD-RSH-CAM's share of exact exchange falls from 100% at short range to 4% at long range, which is the inverse of the crystal's electronic permittivity, and is half way between at 0.4 Å. Where a band edge is made of d levels whose shell isn't full, DD-RSH-CAM's gap can be far too wide: by 1 to 3 eV in the monoxides from MnO to NiO (Liu et al., 2020, J. Phys.: Condens. Matter 32, 015502). In our tests it is 0.7 eV too wide in TiO₂, whose shell is empty, and in LiCoO₂, whose cobalt has no moment, it is 6.5 eV where HSE06 gives 4.2.", "As the Fermi level rises through the gap, the defect's charge goes from +1 to 0. (+1/0) is shallow: no deeper state of its electron was found, and a hydrogen-like model with a calculated band mass of 0.59 free-electron masses binds it by under 0.01 eV. No negative state was found to be stable in the gap.", "Counting from the valence-band top, the study from r²SCAN's energies, in HSE06's gap of 0.9 eV, has (+1/0) shallow, under 0.01 eV from the conduction-band bottom by a hydrogen-like model.", "At a charge of +1, it has 3 Ru at 2.56 Å and 1 Bi at 3.00 Å, where Se had 3 Ru at 2.44 to 2.49 Å and 1 Bi at 2.84 Å.", "In DD-RSH-CAM some of the charge is in a band at a charge of 0, so that state is left out.", "This method can miss carriers that trap themselves on low-spin Co in its oxides, so it may miss one on Ru here, and a shallow level may in truth be deep. At a charge of −1 the extra electrons spread widely from each of the search's usual starting structures that settled in PBEsol, whose conduction band lies too low. So four distorted starting structures were relaxed again at a k-point where that band lies 0.40 eV higher. None gave a settled structure with those electrons localised in the gap. A DX centre isn't ruled out.", "These further numbers aren't settled. A state at a charge of 0 isn't counted, since some of the charge is in a band. If it is counted, then by DD-RSH-CAM's own states, at +1 and 0, (+1/0) lies 0.17 eV below the conduction-band bottom. The energy of so spread an electron depends on the cell. At its one k-point, the perfect crystal's lowest empty level lies 0.05 eV above the conduction-band bottom, and the electron gains up to 0.08 eV by exchange with itself."]}, "run_times": {"this_property": ["Our DFT code, r²SCAN DFPT permittivity and Born charges with their ground state (12 atoms, 150 k-points, further k-points of its own for the field's response): 2.4 min on 16 vCPUs (AMD EPYC).", "Our DFT code, RPA@r²SCAN dielectric matrix at one q-point with its ground state (12 atoms, 4 k-points, 1,062 empty bands, 150 eV screening cutoff): 36 s on 16 vCPUs (AMD EPYC).", "Our DFT code, DD-RSH-CAM single point, 2 runs (12 atoms, 64 k-points): 3.7 to 3.8 min each on 16 vCPUs (AMD EPYC).", "Our DFT code, DD-RSH-CAM's screened stand-in single point with band energies (12 atoms, 64 k-points, bands at 6 k-points): 4.7 min on 16 vCPUs (AMD EPYC).", "Our DFT code, r²SCAN single point (12 atoms, 40 k-points): 11 s on 4 vCPUs (AMD EPYC).", "Our DFT code, HSE06 single point with band energies (12 atoms, 64 k-points, bands at 6 k-points): 3.3 min on 16 vCPUs (AMD EPYC).", "Our DFT code, HSE06 single point (12 atoms, 64 k-points): 2.4 min on 16 vCPUs (AMD EPYC).", "Our DFT code, r²SCAN single point with band energies (12 atoms, 80 k-points, bands at 4 k-points): 16 s on 4 vCPUs (AMD EPYC).", "Our DFT code, r²SCAN DFPT Γ-point phonons, permittivity and Born charges with their ground state (12 atoms, 150 k-points, further k-points of its own for the field's response): 4.4 min on 16 vCPUs (AMD EPYC).", "pydefect, finite-size charge corrections, 10 runs: 2 to 3 s each on 4 vCPUs (AMD EPYC), summing to 21 s.", "Its runs, timed or not, include those on the perfect crystal, and the semilocal search for the defect's structures."]}}